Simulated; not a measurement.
{"formula": "Ti2ZnGa", "space_group": "P4/mmm", "property": "magnetic ground state among collinear orders", "method": {"name": "r²SCAN", "program": "dft", "known_error": "On metals with no moment on V to Ni or in an f shell in our tests, it told rightly whether a magnet has a net moment or is an antiferromagnet in 4 of 7, gave moments to 7 of 18 that have no magnetic order, and made weak magnets' moments several times too large. Its competing phases and elements may have used any of our builds. Put on one zero, their energies agreed within 0.13 meV per atom in nine of ten, but about one magnetic run in fifty ended in another state."}, "notes": ["The moments are spins alone, and a site's is that within a sphere whose radius is about 0.4 of its atom's shortest bond.", "r²SCAN can give a metal moments that are too large, or that the real one lacks, and can choose the wrong order."], "caution": "Some of these results are doubtful; see the notes after them.", "values": {"magnetic_order": "antiferromagnetic", "kind_of_order_is_decided_in_this_method": true, "net_moment_μB_per_formula_unit": 0.0, "site_moments_μB": {"Ti": [0.88, -0.88]}, "list_of_orders": [{"order": "the ground state's order (spins opposed in none of the Ti–Ti pairs at 2.81 Å, all at 3.94 Å and none at 3.97 Å)", "energy_meV_per_magnetic_atom": -15.2}, {"order": "parallel spins", "energy_meV_per_magnetic_atom": 0}, {"order": "spins opposed in half of the Ti–Ti pairs at 2.81 Å, all at 3.94 Å and half at 3.97 Å (0.7 μB on Ti)", "energy_meV_per_magnetic_atom": 0.9}, {"order": "spins opposed in half of the Ti–Ti pairs at 2.81 Å, none at 3.94 Å and half at 3.97 Å (0.5 μB on Ti)", "energy_meV_per_magnetic_atom": 2.7}, {"order": "spins opposed in all of the Ti–Ti pairs at 2.81 Å, none at 3.94 Å and none at 3.97 Å (0.2 μB on Ti)", "energy_meV_per_magnetic_atom": 32}]}, "structure": {"cell": {"a": 3.927, "c": 4.031}, "sites": [["Ti", "2e", 0, 0.5, 0.5], ["Zn", "1a", 0, 0, 0], ["Ga", "1c", 0.5, 0.5, 0]], "relaxed_in": "r²SCAN", "starting_structure": "a calculated one from the Open Quantum Materials Database"}, "ground_state": {"method": "r²SCAN", "program": "dft", "energy_above_hull_meV_per_atom": 11}, "notes_on_the_results": {"notes": ["By their coarse meshes of k-points, the list's energies can be several meV off.", "Spins are parallel out to 3.93 Å, and opposed in all of the Ti–Ti pairs at 4.03 Å and in all at 4.89 Å. The spins form alternating (001) layers, 4.0 Å apart.", "This is the lowest state found from ten collinear starts. The list's distances and energies, per Ti, are from rougher runs with fewer k-points, on the structure relaxed from parallel spins. With the two compared states relaxed and with the full k-points, this state lies 18.9 meV per Ti below parallel spins. The list leaves out further states, from +6.9 up."]}}